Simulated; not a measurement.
{"formula": "C7H11O15S2Sc3", "space_group": "P-1", "property": "electric field gradients and quadrupole couplings", "method": {"name": "r²SCAN+rVV10", "program": "dft", "known_error": "In our tests on 74 crystals, 83 quadrupole couplings of various elements lay typically 10% from the measured ones, and within 25% four times in five, though small ones can be far off."}, "notes": ["The gradients are for atoms at rest. Vzz is the tensor's principal value of largest size. A coupling is the size of eQVzz/h, for the isotope's tabulated quadrupole moment Q (Stone, IAEA, INDC(NDS)-0833, 2021). A site's number counts its element's sites in the structure's order.", "Our tests had no ²H. Where water or a CH₃, NH₃ or NH₄ group turns, a measured coupling is an average, and can be far smaller.", "The remaining notes are on the crystal's structure and ground state.", "The gap in r²SCAN+rVV10 is typically 20 to 30% too narrow, by our tests."], "caution": "Some of these results are doubtful; see the notes after them.", "values": {"sites": {"Sc1": {"Vzz_1e21_V_per_m2": -2.12, "asymmetry": 0.56, "Vzz_axis": "at 84° to its shortest bond (to O)", "isotope": "45Sc", "quadrupole_coupling_size_MHz": 11.3, "highest_NQR_line_MHz": 2.33}, "Sc2": {"Vzz_1e21_V_per_m2": -2.88, "asymmetry": 0.63, "Vzz_axis": "towards a neighbouring O", "isotope": "45Sc", "quadrupole_coupling_size_MHz": 15.3, "highest_NQR_line_MHz": 3.14}, "Sc3": {"Vzz_1e21_V_per_m2": -1.58, "asymmetry": 0.93, "Vzz_axis": "towards a neighbouring O", "isotope": "45Sc", "quadrupole_coupling_size_MHz": 8.42, "highest_NQR_line_MHz": 1.64}, "H1": {"Vzz_1e21_V_per_m2": 4.52, "asymmetry": 0.04, "isotope": "2H", "quadrupole_coupling_size_MHz": 0.312, "highest_NQR_line_MHz": 0.237}, "H2": {"Vzz_1e21_V_per_m2": 3.68, "asymmetry": 0.04, "isotope": "2H", "quadrupole_coupling_size_MHz": 0.254, "highest_NQR_line_MHz": 0.193}, "H3": {"Vzz_1e21_V_per_m2": 2.85, "asymmetry": 0.04, "isotope": "2H", "quadrupole_coupling_size_MHz": 0.197, "highest_NQR_line_MHz": 0.15}, "H4": {"Vzz_1e21_V_per_m2": 4.01, "asymmetry": 0.02, "isotope": "2H", "quadrupole_coupling_size_MHz": 0.277, "highest_NQR_line_MHz": 0.209}, "H5": {"Vzz_1e21_V_per_m2": 3.96, "asymmetry": 0.05, "isotope": "2H", "quadrupole_coupling_size_MHz": 0.274, "highest_NQR_line_MHz": 0.209}, "H6": {"Vzz_1e21_V_per_m2": 4.03, "asymmetry": 0.03, "isotope": "2H", "quadrupole_coupling_size_MHz": 0.278, "highest_NQR_line_MHz": 0.211}, "H7": {"Vzz_1e21_V_per_m2": 3.8, "asymmetry": 0.06, "isotope": "2H", "quadrupole_coupling_size_MHz": 0.262, "highest_NQR_line_MHz": 0.201}, "H8": {"Vzz_1e21_V_per_m2": 2.78, "asymmetry": 0.03, "isotope": "2H", "quadrupole_coupling_size_MHz": 0.192, "highest_NQR_line_MHz": 0.145}, "H9": {"Vzz_1e21_V_per_m2": 4.15, "asymmetry": 0.12, "isotope": "2H", "quadrupole_coupling_size_MHz": 0.287, "highest_NQR_line_MHz": 0.224}, "H10": {"Vzz_1e21_V_per_m2": 3.28, "asymmetry": 0.14, "isotope": "2H", "quadrupole_coupling_size_MHz": 0.227, "highest_NQR_line_MHz": 0.178}, "H11": {"Vzz_1e21_V_per_m2": 2.74, "asymmetry": 0.06, "isotope": "2H", "quadrupole_coupling_size_MHz": 0.19, "highest_NQR_line_MHz": 0.145}, "C1": {"Vzz_1e21_V_per_m2": 3.77, "asymmetry": 0.36}, "C2": {"Vzz_1e21_V_per_m2": 2.42, "asymmetry": 0.35}, "C3": {"Vzz_1e21_V_per_m2": 3.54, "asymmetry": 0.14}, "C4": {"Vzz_1e21_V_per_m2": 3.53, "asymmetry": 0.2}, "C5": {"Vzz_1e21_V_per_m2": -2.06, "asymmetry": 0.51}, "C6": {"Vzz_1e21_V_per_m2": -2.08, "asymmetry": 0.25}, "C7": {"Vzz_1e21_V_per_m2": 3.53, "asymmetry": 0.34}, "O1": {"Vzz_1e21_V_per_m2": 12.7, "asymmetry": 0.22, "isotope": "17O", "quadrupole_coupling_size_MHz": 7.88, "highest_NQR_line_MHz": 2.34}, "O2": {"Vzz_1e21_V_per_m2": -13.9, "asymmetry": 0.53, "isotope": "17O", "quadrupole_coupling_size_MHz": 8.61, "highest_NQR_line_MHz": 2.46}, "O3": {"Vzz_1e21_V_per_m2": 10.7, "asymmetry": 0.18, "isotope": "17O", "quadrupole_coupling_size_MHz": 6.64, "highest_NQR_line_MHz": 1.98}, "O4": {"Vzz_1e21_V_per_m2": 11.2, "asymmetry": 0.11, "isotope": "17O", "quadrupole_coupling_size_MHz": 6.96, "highest_NQR_line_MHz": 2.08}, "O5": {"Vzz_1e21_V_per_m2": -13.2, "asymmetry": 0.63, "isotope": "17O", "quadrupole_coupling_size_MHz": 8.17, "highest_NQR_line_MHz": 2.3}, "O6": {"Vzz_1e21_V_per_m2": 11.1, "asymmetry": 0.31, "isotope": "17O", "quadrupole_coupling_size_MHz": 6.86, "highest_NQR_line_MHz": 2.02}, "O7": {"Vzz_1e21_V_per_m2": 11.0, "asymmetry": 0.19, "isotope": "17O", "quadrupole_coupling_size_MHz": 6.81, "highest_NQR_line_MHz": 2.03}, "O8": {"Vzz_1e21_V_per_m2": 10.7, "asymmetry": 0.33, "isotope": "17O", "quadrupole_coupling_size_MHz": 6.61, "highest_NQR_line_MHz": 1.94}, "O9": {"Vzz_1e21_V_per_m2": 12.8, "asymmetry": 0.04, "isotope": "17O", "quadrupole_coupling_size_MHz": 7.91, "highest_NQR_line_MHz": 2.37}, "O10": {"Vzz_1e21_V_per_m2": -14.8, "asymmetry": 0.72, "isotope": "17O", "quadrupole_coupling_size_MHz": 9.17, "highest_NQR_line_MHz": 2.54}, "O11": {"Vzz_1e21_V_per_m2": 12.7, "asymmetry": 0.03, "isotope": "17O", "quadrupole_coupling_size_MHz": 7.88, "highest_NQR_line_MHz": 2.36}, "O12": {"Vzz_1e21_V_per_m2": 12.5, "asymmetry": 0.09, "isotope": "17O", "quadrupole_coupling_size_MHz": 7.74, "highest_NQR_line_MHz": 2.32}, "O13": {"Vzz_1e21_V_per_m2": 11.9, "asymmetry": 0.07, "isotope": "17O", "quadrupole_coupling_size_MHz": 7.34, "highest_NQR_line_MHz": 2.2}, "O14": {"Vzz_1e21_V_per_m2": 12.1, "asymmetry": 0.02, "isotope": "17O", "quadrupole_coupling_size_MHz": 7.51, "highest_NQR_line_MHz": 2.25}, "O15": {"Vzz_1e21_V_per_m2": 12.3, "asymmetry": 0.06, "isotope": "17O", "quadrupole_coupling_size_MHz": 7.62, "highest_NQR_line_MHz": 2.29}, "S1": {"Vzz_1e21_V_per_m2": 1.54, "asymmetry": 0.84, "isotope": "33S", "quadrupole_coupling_size_MHz": 2.58, "highest_NQR_line_MHz": 1.43}, "S2": {"Vzz_1e21_V_per_m2": -2.21, "asymmetry": 0.83, "isotope": "33S", "quadrupole_coupling_size_MHz": 3.72, "highest_NQR_line_MHz": 2.06}}}, "structure": {"cell": {"a": 7.744, "b": 9.593, "c": 11.588, "alpha": 65.91, "beta": 81.16, "gamma": 85.2}, "sites": [["Sc", "2i", 0.0045, 0.1278, 0.3517], ["Sc", "2i", 0.0717, 0.4618, 0.88], ["Sc", "2i", 0.1494, 0.4552, 0.4102], ["H", "2i", 0.0549, 0.6989, 0.2204], ["H", "2i", 0.1091, 0.7281, 0.4599], ["H", "2i", 0.1993, 0.1315, 0.8344], ["H", "2i", 0.253, 0.9145, 0.4456], ["H", "2i", 0.2648, 0.6967, 0.7268], ["H", "2i", 0.2668, 0.4801, 0.0617], ["H", "2i", 0.3074, 0.2369, 0.3426], ["H", "2i", 0.297, 0.8565, 0.2173], ["H", "2i", 0.3141, 0.4006, 0.6252], ["H", "2i", 0.3851, 0.2652, 0.5866], ["H", "2i", 0.4947, 0.7116, 0.9141], ["C", "2i", 0.1318, 0.1171, 0.0744], ["C", "2i", 0.2367, 0.0052, 0.0302], ["C", "2i", 0.2578, 0.0305, 0.9018], ["C", "2i", 0.3116, 0.8751, 0.1175], ["C", "2i", 0.3549, 0.9267, 0.8611], ["C", "2i", 0.4019, 0.7704, 0.0749], ["C", "2i", 0.4259, 0.7945, 0.9466], ["O", "2i", 0.0462, 0.5909, 0.2446], ["O", "2i", 0.0487, 0.221, 0.9955], ["O", "2i", 0.0818, 0.6225, 0.4795], ["O", "2i", 0.1264, 0.9178, 0.4638], ["O", "2i", 0.133, 0.0979, 0.1887], ["O", "2i", 0.1407, 0.6761, 0.7422], ["O", "2i", 0.1551, 0.4795, 0.0341], ["O", "2i", 0.1865, 0.2678, 0.3603], ["O", "2i", 0.2102, 1.0037, 0.658], ["O", "2i", 0.3045, 0.3542, 0.5666], ["O", "2i", 0.3276, 0.378, 0.8169], ["O", "2i", 0.3937, 0.5713, 0.3098], ["O", "2i", 0.4638, 0.4824, 0.1366], ["O", "2i", 0.4632, 0.8289, 0.6819], ["O", "2i", 0.5006, 0.0975, 0.6342], ["S", "2i", 0.3867, 0.9655, 0.6962], ["S", "2i", 0.4868, 0.5977, 0.1827]], "relaxed_in": "r²SCAN+rVV10", "starting_structure": "a measured one from the Crystallography Open Database"}, "ground_state": {"method": "r²SCAN+rVV10", "program": "dft", "energy_above_hull_meV_per_atom": 108, "magnetic_order": "none"}, "notes_on_the_results": {"notes": ["Where the asymmetry is near 1, Vzz's sign and axis say little."]}, "run_times": {"this_property": ["r²SCAN+rVV10 single point with electric field gradients (76 atoms, 60 k-points): 52 s on 16 vCPUs (AMD EPYC)."]}}